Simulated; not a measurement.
{"formula": "Ba2ZnFe2F14", "space_group": "Pc", "property": "orbital make-up of the electronic states", "method": {"name": "r²SCAN+U (U = 2.5 eV on Fe), with Löwdin's projections of the states", "program": "our DFT code", "known_error": "In our tests on eleven compounds of Cr to Ni, VASP's U, which acts on other orbitals than our DFT code's, gave the d states 1 to 9 points more of the valence edge, in one made the lowest empty state another band's, and moved the d states' centre up by up to 0.4 eV and the anion's p down by up to 0.6 in the five where those were compared, while another choice of orbitals often changes a share by 10 to 60% of itself."}, "notes": ["Our DFT code projects the states on free atoms' orbitals, made orthogonal by Löwdin's method, and our own script averages over energy, so counts and shares are approximate.", "A shell's centre is the mean energy of the middle 80% of its filled states, over all its element's atoms, and its marks are the means around their 10% and 90% points. Its count includes its share of the bonds, so a formally empty shell has one too.", "What a shell has below the lowest energy that is counted, as in the 2s bands of N, O and F, is left out, so its count can be short.", "In our tests against measurement (in arXiv:1505.05245 and arXiv:2007.11150), r²SCAN put the d states of Zn and Cd 1.6 to 3.2 eV too high.", "Energies are from the valence-band top, and states are counted down to −12 eV, or −17 for Ba 5p and Zn 3d. A shell may have gaps between its marks, so its centre is a mean and needn't be a level. Weight in a distant band can pull a mark far out, and the centre too.", "The U lowers the filled states of the shell that it acts on and raises the empty ones, so these figures depend on its size.", "The shares of the highest filled and the lowest empty state are means over any states that are degenerate with them. Those within 0.3 eV can differ, since a flatter band nearby can outweigh that state.", "The rest of the states lies in shells that aren't named, such as most elements' outer s, or in no orbital, as between the atoms. Most metals' empty p shells aren't projected on, so their neighbours' counts and shares take in part of that weight.", "The empty d shell of Ba is projected on for the shares, and not for the counts.", "The d shell of Ba is wide enough to take in part of the neighbours' states, so its weight in the filled states can be too high.", "These states are calculated without spin–orbit coupling, which would split Ba 5p.", "The remaining notes are on the crystal's structure and ground state.", "In our tests on five chlorides and bromides, the gap in r²SCAN with a U was up to 1.5 eV too narrow. We have tested no fluoride, whose gap may be several eV too narrow.", "r²SCAN+U can choose the wrong magnetic order, or give one to a crystal that really has none."], "caution": "The crystal's structure or ground state is in some doubt; see the notes after the results.", "structure": {"cell": {"a": 5.643, "b": 9.884, "c": 9.358, "beta": 94.07}, "sites": [["Ba", "2a", 0, 0.0416, 0], ["Ba", "2a", 0.5025, 0.4599, 0.0025], ["Zn", "2a", 0.0514, 0.3568, 0.6964], ["Fe", "2a", 0.5428, 0.1292, 0.6955], ["Fe", "2a", 0.9343, 0.346, 0.3087], ["F", "2a", 0.0248, 0.4339, 0.5004], ["F", "2a", 0.087, 0.1877, 0.3654], ["F", "2a", 0.1391, 0.2911, 0.8898], ["F", "2a", 0.2124, 0.4632, 0.2521], ["F", "2a", 0.2541, 0.0552, 0.7454], ["F", "2a", 0.3178, 0.2253, 0.0786], ["F", "2a", 0.3833, 0.2917, 0.6436], ["F", "2a", 0.4931, 0.0613, 0.5227], ["F", "2a", 0.6179, 0.1975, 0.8672], ["F", "2a", 0.6372, 0.3175, 0.378], ["F", "2a", 0.7253, 0.0185, 0.246], ["F", "2a", 0.7734, 0.4658, 0.7543], ["F", "2a", 0.8395, 0.2919, 0.1196], ["F", "2a", 0.8486, 0.2034, 0.6361]], "relaxed_in": "r²SCAN+U (U = 2.5 eV on Fe)", "starting_structure": "a calculated one from the Materials Project"}, "values": {"filled_shells": {"Ba 5p": {"electrons_per_atom": 6.0, "centre_eV": -9.24, "lower_mark_eV": -9.4, "upper_mark_eV": -8.0}, "Zn 3d": {"electrons_per_atom": 9.9, "centre_eV": -3.63, "lower_mark_eV": -5.0, "upper_mark_eV": -1.3}, "Fe 3d": {"electrons_per_atom": 5.5, "centre_eV": -5.4, "lower_mark_eV": -7.2, "upper_mark_eV": -1.5}, "F 2p": {"electrons_per_atom": 5.6, "centre_eV": -2.49, "lower_mark_eV": -4.8, "upper_mark_eV": -1.0}}, "shares_within_0.3_eV_of_the_valence_band_top_percent": {"F 2p": 73, "Fe 3d": 23, "Zn 3d": 2, "Ba 5d": 1, "the rest": 2}, "shares_within_0.3_eV_of_the_conduction_band_bottom_percent": {"F 2p": 75, "Fe 3d": 19, "Zn 3d": 3, "the rest": 2}, "shares_of_the_highest_filled_state_percent": {"F 2p": 74, "Fe 3d": 20, "Zn 3d": 4, "the rest": 1}, "shares_of_the_lowest_empty_state_percent": {"F 2p": 65, "Fe 3d": 31, "the rest": 3}, "other_spins_edge_below_the_valence_band_top_eV": 0.55, "other_spins_edge_above_the_conduction_band_bottom_eV": 1.77, "top_and_bottom_have_opposite_spins": false}, "ground_state": {"method": "r²SCAN+U", "program": "our DFT code", "energy_above_hull_meV_per_atom": 57, "magnetic_order": "ferrimagnetic", "kind_of_order_is_decided_in_this_method": false}, "notes_on_the_results": {"notes": ["The highest energy at which Ba 5p holds most of the states is −9.00 eV, and the next band begins 1.65 eV above that.", "The remaining notes are on the crystal's structure and ground state.", "The magnetic order is undecided, since the lowest states are too close to rank with confidence.", "The electrons with a U may settle in several states, and this is the lowest that a search found in this cell."]}, "run_times": {"this_property": ["Our DFT code, r²SCAN+U single point with density of states, 2 runs (38 atoms, 45 k-points, 360-point k-mesh for the density of states, spin-polarised): 31 to 37 min each on 16 vCPUs (Intel Xeon).", "Of these, the runs added for the analysis of the shells (methods run: r²SCAN+U) used 8.2 vCPU-hours.", "Of these, the runs added for the analysis of the band edges (methods run: r²SCAN+U) used 9.8 vCPU-hours.", "A calculation may also rest on runs that weren't added for it."]}}